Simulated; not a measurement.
{"formula": "ZrS3", "space_group": "P2_1/m", "property": "relaxed structure and ground state", "method": {"name": "OFR2", "program": "VASP 6.6.1", "in_general": "The crystal is relaxed with density functional theory in VASP, a plane-wave PAW code, using OFR2, a meta-GGA functional that takes the density's Laplacian in place of the orbitals' kinetic energy, with spin. DFT starts from a learned potential's guess (PET-MAD or PET-OMat) where that lies near the starting structure, and from the starting structure too where the guess goes far. A few collinear magnetic orders are tried wherever a moment survives, and the relaxation keeps the starting symmetry unless such an order lowers it. All this is at 0 K, for perfectly ordered crystals, without zero-point energy, spin–orbit coupling, a Hubbard U or long-range dispersion forces. VASP gives the energies, forces and stresses, and our own optimiser moves the atoms and the cell, with the stress corrected for the finite cutoff. In our tests 14 of 17 magnets with up to four atoms gave a result, for 4 to 38 core-hours each, and most larger ones hadn't after three hours on 16 CPUs. Its stress missed its energy's slope by enough to move the volumes of elemental H, Mn and Fe by 4 to 5%, and its forces on Zr were noisy by up to 0.08 eV/Å. Two elements that it doesn't take here converged in it to energies that seem too low by over 0.1 eV per atom, and a compound could do the same.", "caveats": ["In our tests this functional took one or more elements, which it isn't run on, to energies that seem too low by over 0.1 eV per atom. A compound could do the same."]}, "values": {"volume_Å3_per_atom": 20.85, "density_g_per_cm3": 3.73, "formation_energy_eV_per_atom": -1.361, "band_gap_eV": 1.26, "least_direct_gap_eV": 1.35, "magnetic_order": "none"}, "structure": {"cell": {"a": 5.126, "b": 3.623, "c": 9.077, "beta": 98.17}, "sites": [["Zr", "2e", 0.2097, 0.25, 0.3461], ["S", "2e", 0.0372, 0.25, 0.8274], ["S", "2e", 0.6311, 0.25, 0.8279], ["S", "2e", 0.7358, 0.25, 0.4458]], "relaxed_in": "OFR2", "starting_structure": "a calculated one from the Materials Project", "before_relaxation": {"space_group": "P2_1/m", "cell": {"a": 5.178, "b": 3.652, "c": 9.198, "beta": 97.42}, "sites": [["Zr", "2e", 0.2152, 0.25, 0.3482], ["S", "2e", 0.0234, 0.25, 0.8238], ["S", "2e", 0.6257, 0.25, 0.8241], ["S", "2e", 0.7379, 0.25, 0.4472]]}}, "notes_on_the_results": {"notes": ["Relaxed ZrS₃: space group P2_1/m, 8 atoms in the primitive cell, 20.85 Å³ per atom, 3.73 g/cm³", "Neighbours: Zr has 8 S at 2.60 to 2.72 Å. S1 has 1 S at 2.08 Å and 2 Zr at 2.61 Å. S2 has 1 S at 2.08 Å and 2 Zr at 2.61 Å. S3 has 4 Zr (2 at 2.60, 1 at 2.71 and 1 at 2.72 Å). The shortest Zr–Zr distance is 3.62 Å.", "The strongest bonds, judged by their lengths, form layers, and the shortest contact between those is S–S at 3.69 Å.", "Formation energy: −1.361 eV per atom, from hcp Zr (space group P6_3/mmc) and orthorhombic S₈ (space group Fddd).", "Magnetism: no moments survive from a start with parallel spins.", "Band gap (OFR2): 1.26 eV, indirect, from a point near k = (0.2, 0, −0.04) to the zone-boundary point k = (0, 0, 0.5). The least direct gap is 1.35 eV, at the zone-boundary point k = (0, 0, 0.5). Here k is in the reciprocal axes of the conventional cell."]}, "run_times": {"this_calculation": ["VASP, OFR2 single point (8 atoms, 32 k-points, spin-polarised, light settings): 39 min on 4 vCPUs (AMD EPYC).", "The learned potential PET-OMat, finite-difference Hessian to precondition DFT's relaxation, 5 runs (8 atoms): 9 to 10 s each on 4 vCPUs (AMD EPYC), summing to 48 s.", "VASP, OFR2 relaxation, unconverged, 3 runs (8 atoms, 26 steps): from 27 min to 33 min (both of those: 36 k-points) on 16 vCPUs (AMD EPYC), summing to 89 min.", "VASP, OFR2 relaxation, 2 runs (8 atoms): 17 min (36 k-points, 14 steps) and 25 min (120 k-points, 9 steps) on 16 vCPUs (AMD EPYC).", "VASP, OFR2 single point with band energies (8 atoms, 60 k-points, bands at 180 k-points): 14 min on 16 vCPUs (AMD EPYC).", "Together these used 42 vCPU-hours."]}}